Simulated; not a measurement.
{"material": "amorphous Ta₀.₆Si₀.₄O₂.₃ on Ge", "family": "amorphous insulators on silicon, germanium and other cubic channels", "design": {"channel": "Ge", "host": "Ta", "guest": "Si", "share": 0.4, "nitrogen": 0}, "what": "one cell of amorphous Ta₀.₆Si₀.₄O₂.₃", "formula": "Ta18O69Si12", "method": "Quenched from the melt with the learned potential PET-MAD, which also gave the vibrations, and relaxed with its cell in r²SCAN (our DFT code). The gap with vibrations is from one snapshot, so its difference from the gap at rest is noisy. A gap is at Γ. It passes over one filled level for every 20 anions, and up to as many empty ones that are spread over fewer than ten atoms. The optical permittivity is from r²SCAN in VASP.", "check_against_measurements": {"summary": "This method failed its check, against internal photoemission from one group on 12 channels and photoemission from seven groups on silicon. Between channels, a change in the insulator's conduction edge over the channel's valence edge was 0.68 eV off (root mean square), where 0.5 was allowed and predicting no change gives 0.70. A change of insulator was 0.69 eV off for electrons, against 0.64, and 0.87 for holes, against 0.92. Without silica, both were about twice as far off as predicting no change. Against internal photoemission, the conduction edges of insulators other than silica lay 0.5 eV too low on silicon, on average, and 0.5 eV too high on germanium. Barriers for holes were 0.7 eV too high on average, and Al₂O₃'s and HfO₂'s on silicon 0.9 to 2.3 eV too high. Nine of the alloy channels weren't compared, SiGe among them. The channel's gap, which the barrier for electrons subtracts, is unchecked, as are the density, the permittivity and the bonds.", "properties": {}}, "caveats": ["By our own rule, a cell is partly crystallised if its cations' strongest Bragg peak is over half a perfect crystal's. Glassy ones have 0.15 to 0.4 of it, and some lie between.", "The hybrid's gaps of these glasses can miss those of real films by about 2 eV either way. Silica's is 9.9 eV against a measured 8.9 (Afanas'ev and Stesmans, 2000)."], "quench_ps": 13.8, "partly_crystallised": false, "density_g_cm3": 4.964, "optical_permittivity_zz": 3.096, "gap_ev": {"r2scan": 4.157, "hse06": 5.195, "dielectric_dependent_pbe0": 6.664, "dielectric_dependent_pbe0_with_vibrations": 6.324}, "cations": {"Si": {"anions_around": 4.0, "median_bond_angstrom": 1.62}, "Ta": {"anions_around": 5.389, "median_bond_angstrom": 1.93}}, "largest_force_left_ev_angstrom": 0.037, "structure_from_learned_potential": {"lattice_angstrom": [[11.606, 0.0, 0.0], [0.0, 11.606, 0.0], [0.0, 0.0, 11.606]], "sites_fractional": [["O", 0.3701, 0.8001, 0.5062], ["O", 0.2741, 0.6852, 0.6941], ["O", 0.4358, 0.7538, 0.9877], ["Si", 0.0363, 0.396, 0.9499], ["Si", 0.6678, 0.4224, 0.3262], ["O", 0.9354, 0.739, 0.4132], ["Ta", 0.5559, 0.0367, 0.6506], ["Si", 0.8964, 0.0065, 0.1938], ["O", 0.6053, 0.5078, 0.4144], ["O", 0.4555, 0.0695, 0.7677], ["Ta", 0.3406, 0.5757, 0.2422], ["O", 0.3886, 0.5768, 0.405], ["O", 0.1568, 0.3827, 0.8821], ["Si", 0.5137, 0.2658, 0.1698], ["O", 0.9547, 0.3387, 0.2343], ["O", 0.9637, 0.5105, 0.386], ["O", 0.7666, 0.0388, 0.2397], ["O", 0.7828, 0.6109, 0.5506], ["O", 0.1136, 0.3092, 0.6746], ["O", 0.1894, 0.8092, 0.0672], ["Ta", 0.2902, 0.0002, 0.7913], ["Ta", 0.1188, 0.7394, 0.7534], ["O", 0.0379, 0.5058, 0.0358], ["O", 0.7947, 0.2039, 0.8479], ["O", 0.7067, 0.0873, 0.6751], ["O", 0.4953, 0.1199, 0.5248], ["O", 0.2661, 0.2253, 0.3956], ["O", 0.5818, 0.323, 0.2787], ["Ta", 0.6238, 0.5066, 0.0759], ["O", 0.5292, 0.3566, 0.06], ["Ta", 0.7711, 0.3667, 0.8211], ["O", 0.4309, 0.9368, 0.184], ["Si", 0.5182, 0.6145, 0.4372], ["O", 0.9726, 0.1195, 0.1787], ["Si", 0.9394, 0.7759, 0.2806], ["Ta", 0.4244, 0.8603, 0.3556], ["Ta", 0.3313, 0.1266, 0.5106], ["O", 0.0134, 0.2802, 0.0257], ["O", 0.601, 0.3326, 0.807], ["Ta", 0.9444, 0.6106, 0.5169], ["O", 0.9294, 0.4021, 0.8577], ["O", 0.2325, 0.5943, 0.1229], ["Ta", 0.6116, 0.9984, 0.2036], ["Ta", 0.2483, 0.2954, 0.7723], ["Si", 0.2685, 0.2875, 0.2703], ["Ta", 0.9658, 0.3157, 0.6171], ["O", 0.535, 0.6366, 0.5812], ["O", 0.7574, 0.8226, 0.8961], ["O", 0.545, 0.7349, 0.3756], ["O", 0.6455, 0.6651, 0.0138], ["O", 0.4962, 0.5387, 0.9409], ["O", 0.6474, 0.8842, 0.102], ["O", 0.2761, 0.0216, 0.6209], ["O", 0.9619, 0.9155, 0.2766], ["O", 0.9711, 0.4797, 0.6124], ["O", 0.9617, 0.7823, 0.7863], ["Ta", 0.34, 0.8583, 0.0681], ["Si", 0.5313, 0.6757, 0.9248], ["O", 0.7254, 0.5418, 0.7709], ["O", 0.0578, 0.6866, 0.6062], ["Ta", 0.467, 0.3793, 0.8776], ["O", 0.8041, 0.3483, 0.6658], ["O", 0.1588, 0.2449, 0.1975], ["O", 0.5496, 0.8831, 0.6207], ["O", 0.3427, 0.7528, 0.2506], ["O", 0.7259, 0.4365, 0.9783], ["O", 0.567, 0.9521, 0.351], ["O", 0.3683, 0.2609, 0.9047], ["O", 0.3202, 0.2422, 0.6289], ["O", 0.7825, 0.3692, 0.3811], ["O", 0.382, 0.2437, 0.2009], ["O", 0.341, 0.9946, 0.3985], ["O", 0.5699, 0.1431, 0.1378], ["O", 0.8162, 0.7543, 0.2157], ["O", 0.708, 0.4959, 0.212], ["O", 0.1319, 0.6644, 0.8929], ["O", 0.4799, 0.5494, 0.1734], ["Si", 0.8259, 0.1104, 0.7476], ["Ta", 0.6843, 0.6535, 0.6718], ["O", 0.9773, 0.2941, 0.4572], ["O", 0.3248, 0.9729, 0.9597], ["O", 0.5464, 0.6993, 0.7877], ["O", 0.9263, 0.161, 0.6672], ["Ta", 0.0894, 0.6609, 0.0612], ["O", 0.2761, 0.4262, 0.2767], ["Ta", 0.4129, 0.7562, 0.655], ["Si", 0.8416, 0.8485, 0.7894], ["O", 0.3864, 0.8619, 0.7677], ["Si", 0.026, 0.2455, 0.1589], ["O", 0.9305, 0.7151, 0.0183], ["O", 0.2107, 0.1398, 0.815], ["O", 0.8746, 0.9405, 0.0713], ["O", 0.3666, 0.4257, 0.7637], ["Si", 0.921, 0.3799, 0.3608], ["O", 0.764, 0.7936, 0.6846], ["O", 0.0388, 0.7032, 0.2143], ["O", 0.8655, 0.9846, 0.7883], ["Ta", 0.7973, 0.7982, 0.0547], ["O", 0.1658, 0.8917, 0.78]]}, "structure_after_r2scan": {"lattice_angstrom": [[11.523, -0.064, -0.036], [-0.064, 11.661, -0.094], [-0.036, -0.094, 11.698]], "sites_fractional": [["O", 0.3722, 0.8011, 0.5073], ["O", 0.275, 0.6888, 0.6944], ["O", 0.4351, 0.7543, 0.9842], ["Si", 0.036, 0.3934, 0.9524], ["Si", 0.6653, 0.424, 0.3247], ["O", 0.9377, 0.7367, 0.4116], ["Ta", 0.557, 0.0399, 0.6498], ["Si", 0.8963, 0.0047, 0.1968], ["O", 0.6049, 0.512, 0.4111], ["O", 0.4615, 0.0712, 0.7702], ["Ta", 0.3402, 0.576, 0.2428], ["O", 0.388, 0.5787, 0.4056], ["O", 0.1561, 0.3757, 0.8853], ["Si", 0.5124, 0.2656, 0.1673], ["O", 0.9465, 0.3349, 0.2347], ["O", 0.9647, 0.5085, 0.3845], ["O", 0.7666, 0.0387, 0.2417], ["O", 0.782, 0.6127, 0.5491], ["O", 0.1126, 0.3147, 0.6739], ["O", 0.1902, 0.8087, 0.0652], ["Ta", 0.2955, 0.0006, 0.7888], ["Ta", 0.1187, 0.7388, 0.7563], ["O", 0.0381, 0.5057, 0.0354], ["O", 0.7974, 0.2056, 0.8475], ["O", 0.7093, 0.0881, 0.6743], ["O", 0.496, 0.1231, 0.5246], ["O", 0.2748, 0.2255, 0.3925], ["O", 0.5765, 0.3243, 0.2788], ["Ta", 0.6234, 0.5069, 0.0753], ["O", 0.5306, 0.3561, 0.0599], ["Ta", 0.771, 0.3664, 0.82], ["O", 0.4298, 0.9351, 0.1833], ["Si", 0.5187, 0.6178, 0.4368], ["O", 0.9729, 0.1172, 0.1781], ["Si", 0.9395, 0.7766, 0.2811], ["Ta", 0.4238, 0.8588, 0.3568], ["Ta", 0.3329, 0.1247, 0.5083], ["O", 0.0101, 0.2804, 0.0285], ["O", 0.6007, 0.3296, 0.8054], ["Ta", 0.9436, 0.6105, 0.5147], ["O", 0.9295, 0.4026, 0.8596], ["O", 0.2301, 0.5946, 0.1258], ["Ta", 0.6101, 0.9987, 0.2037], ["Ta", 0.2466, 0.2929, 0.771], ["Si", 0.27, 0.2873, 0.2693], ["Ta", 0.9638, 0.3163, 0.6148], ["O", 0.5366, 0.6398, 0.5797], ["O", 0.7577, 0.8275, 0.899], ["O", 0.5464, 0.7372, 0.3762], ["O", 0.6453, 0.6652, 0.0129], ["O", 0.494, 0.5376, 0.9411], ["O", 0.6469, 0.8837, 0.1034], ["O", 0.285, 0.0183, 0.6211], ["O", 0.9605, 0.9163, 0.2813], ["O", 0.9664, 0.479, 0.6075], ["O", 0.9635, 0.7864, 0.7933], ["Ta", 0.3409, 0.8615, 0.0629], ["Si", 0.5299, 0.6737, 0.924], ["O", 0.7296, 0.5415, 0.7692], ["O", 0.0543, 0.6868, 0.6097], ["Ta", 0.4678, 0.3766, 0.8781], ["O", 0.802, 0.3458, 0.6655], ["O", 0.1544, 0.2478, 0.202], ["O", 0.5503, 0.8864, 0.6221], ["O", 0.3419, 0.7511, 0.2547], ["O", 0.7241, 0.4393, 0.9751], ["O", 0.5658, 0.954, 0.3499], ["O", 0.3682, 0.2592, 0.9043], ["O", 0.3154, 0.2387, 0.6277], ["O", 0.7786, 0.371, 0.3824], ["O", 0.3786, 0.2431, 0.1929], ["O", 0.3379, 0.9919, 0.3991], ["O", 0.5704, 0.1432, 0.139], ["O", 0.8155, 0.7535, 0.215], ["O", 0.7078, 0.4927, 0.2104], ["O", 0.1319, 0.6628, 0.8929], ["O", 0.4796, 0.5517, 0.1721], ["Si", 0.8288, 0.1118, 0.7478], ["Ta", 0.6865, 0.6526, 0.6735], ["O", 0.9741, 0.293, 0.4555], ["O", 0.3266, 0.9752, 0.9581], ["O", 0.5471, 0.6962, 0.7882], ["O", 0.9287, 0.1622, 0.6671], ["Ta", 0.0883, 0.6614, 0.0605], ["O", 0.2799, 0.4253, 0.2764], ["Ta", 0.4153, 0.7582, 0.6549], ["Si", 0.8429, 0.8518, 0.7939], ["O", 0.3918, 0.8633, 0.7698], ["Si", 0.022, 0.2449, 0.16], ["O", 0.9281, 0.7116, 0.018], ["O", 0.2101, 0.1375, 0.8096], ["O", 0.8761, 0.9355, 0.0759], ["O", 0.3668, 0.4214, 0.7644], ["Si", 0.918, 0.3786, 0.3611], ["O", 0.7654, 0.7932, 0.6893], ["O", 0.0394, 0.707, 0.2126], ["O", 0.8669, 0.9875, 0.7901], ["Ta", 0.7947, 0.795, 0.0555], ["O", 0.1704, 0.8902, 0.7803]]}, "run_times": ["r²SCAN and HSE06 on the channel's crystal in our DFT code (8 atoms): 44 s on 16 vCPUs (Intel Xeon).", "melt, quench and vibrations of the glass with PET-MAD, 6 runs (99 atoms): 1,942 to 2,043 s each on 4 vCPUs (AMD EPYC).", "r²SCAN relaxation of the glass in our DFT code, 6 runs (99 atoms): 217 to 488 s each on 16 vCPUs (AMD EPYC, Intel Xeon).", "levels of the glass in our DFT code, once with HSE06 and twice with dielectric-dependent PBE0, 6 runs (99 atoms): 219 to 528 s each on 16 vCPUs (AMD EPYC, Intel Xeon).", "melt and quench of the insulator on the channel with PET-MAD, 10 runs (236 atoms): 1,180 to 1,805 s each on 16 vCPUs (AMD EPYC).", "r²SCAN relaxation of the stack in our DFT code, 10 runs (236 atoms): 239 to 751 s each on 16 vCPUs (AMD EPYC, Intel Xeon)."]}